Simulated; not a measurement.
{"subject": "A step of wet etching: the Si–N bond of Si(NH₂)₂(OH)–NH₂, attacked in water by HF with H₃PO₄, with 3 further water molecules", "context": "The cluster is a free molecule that stands for one site of silicon nitride, with no lattice to hold it. The etchant is met in hot phosphoric acid with a fluoride. Clusters and etchants are crossed systematically, so this needn't be a workable etch, and one step's rate isn't a film's etch rate.", "cluster_smiles": "N[Si:1](N)(O)[NH2:2]", "etchant_smiles": "[FH:3].OP(O)(O)=O", "numbered_atoms": "1 is the centre, 2 leaves it, and 3 or an atom like it attacks. Protons on N, O, S and halogens are free to move, so the names are of the starting forms.", "total_charge": 0, "method": {"search": "A learned potential (OrbMol-v2), with a correction for the solvent that we fitted to DFT, searched at random for the complexes, intermediates and saddles, with protons passing directly or by way of the other molecules. It kept only paths on which the named etchant breaks the named bond, though a water may bind the centre too, and which leave the cluster's other bonds whole. So an attack by another of the molecules, on another bond or on a capping group may be faster. Most of that search ran on a quicker network that we taught to copy the potential, which then refined the lowest. All structures are closed shells, so no path by way of radicals, or of the solid's own electrons and holes, was searched.", "structures_and_vibrations": "B3LYP-D4 in PySCF, in a C-PCM continuum of water with SMD's radii (but at least 2 Å for metals), then converged the lowest candidates, followed each saddle downhill to both its ends by relaxations in short steps, and gave the vibrations, by differences of its forces. Its basis is def2-SVP on H to F, and def2-TZVP on heavier atoms without the main groups' f functions, with diffuse functions on N, chalcogens and halogens. Every structure, vibration and energy here is from DFT or beyond. ", "energies": "Final energies are single points by PySCF, in the def2-TZVPD basis with density fitting, in SMD's continuum of water at 25 °C, with SMD18's radii for Br and I and at least 2 Å for each metal. Elements past Kr have def2's scalar-relativistic core potentials, and there is no other relativity, no spin–orbit coupling and no counterpoise correction. The second continuum is C-PCM, with 1.2 times the van der Waals radii (1.32 Å for H, and at least 2.4 Å for metals) and no surface tensions. The values in a vacuum are on the same structures. There most ions with two or more negative charges don't bind their last electrons, which only the basis holds in. CCSD(T) is a composite estimate of its basis limit in a vacuum, with ωB97M-V's solvation energy added: Hartree–Fock in quadruple zeta, MP2's correlation extrapolated from triple and quadruple zeta (both by PySCF), and Psi4's DLPNO-CCSD(T) less its local MP2 in triple zeta, with its normal cut-offs, but for a tight one on pairs and looser ones on triples. The bases are jun-cc-pV(n+d)Z for H, B to F and Al to Cl, cc-pwCVnZ for the d block, and aug-cc-pwCVnZ less its highest diffuse shell for the heavier p block, with core potentials from Cu on. The d block's outer cores and the heavier p block's d shells are correlated, and other cores are frozen. On 14 small reactions of ours, the local approximation was 0.014 eV (0.6% of their mean size) from canonical CCSD(T) on average, and at most 0.04 eV (3%), and bound every complex a little too weakly.", "charges_and_bond_orders": "Charges, Wiberg's bond orders (both in intrinsic atomic orbitals) and frontier levels are ωB97M-V's in SMD. Atoms are numbered by their lines in that point's own structure, and angles are in degrees.", "free_energies": "A free energy adds to each method's energy the zero-point and thermal terms of a rigid rotor and harmonic oscillator, with Grimme's free-rotor entropy for soft modes, at 1 mol/L. Each state is the lowest arrangement that was found for it, with no symmetry number or entropy of conformers, so values are for one bond. Changes of conformer and of hydrogen bonds, the moves of protons away from an intermediate's centre or within the reactants' and products' complexes, and a metal's uptake of water are all taken to be fast.", "barriers_and_rates": "The barrier is the largest rise in free energy along the path, from the separate reactants, their complex, or any intermediate that is reached before that rise's top. B3LYP-D4, with estimated thermal terms, judges which minima off the path are so reached. But where such a minimum seemed deep enough to raise the barrier, and its way in lay within about 30 kJ/mol of that top, ωB97M-V at 25 °C settles it for all methods. Every method's barrier is along the path that is lowest by ωB97M-V, which needn't be its own lowest. Rates are Eyring's, with no tunnelling or recrossing. The continuum is that of pure water at 25 °C at every temperature, which is a rough stand-in for a hot or concentrated bath, and its own entropy is counted in the energy. Bringing molecules together costs a gas's entropy here, so a barrier from the separate reactants probably grows too fast with temperature, by roughly 15 kJ/mol in 100 K, and these rates give no reliable activation energy."}, "known_errors": "These calculations missed their check against measurements, in every method. On 31 measured rates of molecules in water, ωB97M-V's barriers are 13 kJ/mol (17%) off on average, which is over a hundredfold in rate. It orders 49 of 53 clearly different pairs of molecules' rates rightly, but its differences are about as far off as the measured ones are large. Against 19 etch rates of Si, Ge and their compounds, each taken as one site's barrier, it's 27 kJ/mol (30%) off, and orders only 16 of 21 clear pairs rightly, so it doesn't predict selectivities. Its 22 activation energies are 30 kJ/mol (51%) too low on average. No molecule tested an oxidation, fluoride's attack on Si, or any bond of Si or Ge but Si–O, and nothing tested HfO₂, ZrO₂, a low-k film or any III–V compound but AlN. For Si–N bonds, ωB97M-V's barriers are 38 kJ/mol (40%) too low on average against six etch rates of silicon nitride, and they wrongly make it faster than silica in dilute HF. In our own tests, three new searches in place of the one, with an earlier and less thorough way of following them up, moved 102 barriers by 4 kJ/mol (6%) on average, 13 of them by over 10, and by at most 26. Converging and vibrating the structures again in a triple-zeta basis on every atom moved 21 smaller cases' barriers by 1.2 kJ/mol (1.4%) on average, and by at most 4. The forces leave out the grid's response. Adding it, on a finer grid, moved 34 structures' free energies by 0.3 kJ/mol on average (0.4% of a typical barrier), and by at most 3.", "separate_reactants": {"about": "The zero of every level is the cluster alone at 1 mol/L, and the etchant together with its waters at 1 mol/L, each in the continuum. That leaves out the coming together of HF and H₃PO₄ from a dilute bath, whose free energy is +3 kJ/mol by ωB97M-V at 1 mol/L, from three waters round each.", "cluster": {"centre": "Si2", "centre's_charge": 1.79, "centre's_neighbours": [{"atoms": "Si2–N4", "group": "NH₂, which leaves", "length_ang": 1.707, "bond_order": 0.83, "charge": -1.06, "hydrogen_bonds_accepted": 0}, {"atoms": "Si2–N1", "group": "NH₂", "length_ang": 1.719, "bond_order": 0.8, "charge": -1.07, "hydrogen_bonds_accepted": 0, "angle_from_the_leaving_atom": 105}, {"atoms": "Si2–N3", "group": "NH₂", "length_ang": 1.716, "bond_order": 0.8, "charge": -1.06, "hydrogen_bonds_accepted": 0, "angle_from_the_leaving_atom": 106}, {"atoms": "Si2–O5", "group": "OH", "length_ang": 1.669, "bond_order": 0.7, "charge": -0.93, "hydrogen_bonds_accepted": 0, "angle_from_the_leaving_atom": 119}], "highest_filled_eV": -9.306, "lowest_empty_eV": 0.772}, "etchant_with_its_waters": {"molecules": "H₃PO₄ + HF + 3 H₂O", "highest_filled_eV": -11.449}}, "mechanism": "associative: the centre takes a new group, and the bond breaks afterwards", "lowest_path_found": [{"point": "the reactants' complex", "molecules": "SiH₈N₃O⁺ + H₂PO₄⁻ + HF + 3 H₂O", "free_energy_at_25_C_kJ_per_mol": {"ωB97M-V": -19.3, "PBE0-D3(BJ)": -30.2, "r²SCAN-D4": -30.2, "LC-ωPBE-D3(BJ)": -25.4, "ωB97M-V in C-PCM": -16.9}, "energy_without_thermal_terms_by_ωB97M-V_kJ_per_mol": -81.7, "centre": "Si2", "centre's_charge": 1.85, "centre's_neighbours": [{"atoms": "Si2–N5", "group": "NH₂, which leaves", "length_ang": 1.681, "bond_order": 0.89, "charge": -1.05, "hydrogen_bonds_accepted": 0}, {"atoms": "Si2–N1", "group": "NH₂", "length_ang": 1.717, "bond_order": 0.79, "charge": -1.02, "hydrogen_bonds_accepted": 1, "angle_from_the_leaving_atom": 116}, {"atoms": "Si2–N3", "group": "NH₃", "length_ang": 1.846, "bond_order": 0.53, "charge": -0.81, "hydrogen_bonds_accepted": 0, "angle_from_the_leaving_atom": 111}, {"atoms": "Si2–O4", "group": "OH", "length_ang": 1.617, "bond_order": 0.82, "charge": -0.92, "hydrogen_bonds_accepted": 0, "angle_from_the_leaving_atom": 109}]}, {"point": "saddle 1", "what": "Between the two ends of its descents, Si2–F6 forms and H22 moves from F6 to O11.", "unstable_mode_per_cm": "151i", "that_mode_mostly_changes": ["Si2–F6", "O11–H22", "F6–H22"], "free_energy_at_25_C_kJ_per_mol": {"ωB97M-V": -8.2, "PBE0-D3(BJ)": -13.6, "r²SCAN-D4": -20.7, "LC-ωPBE-D3(BJ)": -11.7, "ωB97M-V in C-PCM": -3.7}, "energy_without_thermal_terms_by_ωB97M-V_kJ_per_mol": -70.1, "centre": "Si2", "centre's_charge": 1.81, "centre's_neighbours": [{"atoms": "Si2–N5", "group": "NH₂, which leaves", "length_ang": 1.697, "bond_order": 0.85, "charge": -1.05, "hydrogen_bonds_accepted": 0}, {"atoms": "Si2–N1", "group": "NH₂", "length_ang": 1.73, "bond_order": 0.77, "charge": -1.02, "hydrogen_bonds_accepted": 1, "angle_from_the_leaving_atom": 124}, {"atoms": "Si2–N3", "group": "NH₃", "length_ang": 1.876, "bond_order": 0.52, "charge": -0.78, "hydrogen_bonds_accepted": 0, "angle_from_the_leaving_atom": 98}, {"atoms": "Si2–O4", "group": "OH", "length_ang": 1.62, "bond_order": 0.81, "charge": -0.93, "hydrogen_bonds_accepted": 0, "angle_from_the_leaving_atom": 116}, {"atoms": "Si2–F6", "group": "FH", "length_ang": 2.437, "bond_order": 0.13, "charge": -0.59, "hydrogen_bonds_accepted": 0, "angle_from_the_leaving_atom": 81}], "other_changing_bonds": [{"atoms": "F6–H22", "length_ang": 1.107, "bond_order": 0.43}, {"atoms": "O11–H22", "length_ang": 1.24, "bond_order": 0.39}]}, {"point": "intermediate 1", "what": "an adduct", "molecules": "SiH₈N₃OF + H₃PO₄ + 3 H₂O", "free_energy_at_25_C_kJ_per_mol": {"ωB97M-V": -54.7, "PBE0-D3(BJ)": -55.9, "r²SCAN-D4": -63.3, "LC-ωPBE-D3(BJ)": -56.2, "ωB97M-V in C-PCM": -51.4}, "energy_without_thermal_terms_by_ωB97M-V_kJ_per_mol": -126.6, "note": "It's the same molecule as intermediate 2, but for its conformer and any protons away from the centre, with a like group named as the one that leaves. So no saddle need be crossed between them.", "centre": "Si2", "centre's_charge": 1.8, "centre's_neighbours": [{"atoms": "Si2–N5", "group": "NH₂, which leaves", "length_ang": 1.713, "bond_order": 0.82, "charge": -1.05, "hydrogen_bonds_accepted": 0}, {"atoms": "Si2–N1", "group": "NH₂", "length_ang": 1.759, "bond_order": 0.71, "charge": -1.01, "hydrogen_bonds_accepted": 1, "angle_from_the_leaving_atom": 125}, {"atoms": "Si2–N3", "group": "NH₃", "length_ang": 1.987, "bond_order": 0.41, "charge": -0.77, "hydrogen_bonds_accepted": 0, "angle_from_the_leaving_atom": 90}, {"atoms": "Si2–O4", "group": "OH", "length_ang": 1.669, "bond_order": 0.71, "charge": -0.94, "hydrogen_bonds_accepted": 0, "angle_from_the_leaving_atom": 121}, {"atoms": "Si2–F6", "group": "F", "length_ang": 1.758, "bond_order": 0.44, "charge": -0.6, "hydrogen_bonds_accepted": 1, "angle_from_the_leaving_atom": 91}]}, {"point": "intermediate 2", "what": "an adduct", "molecules": "SiH₈N₃OF + H₂PO₄⁻ + H₃O⁺ + 2 H₂O", "free_energy_at_25_C_kJ_per_mol": {"PBE0-D3(BJ)": -43.5, "r²SCAN-D4": -52.6, "LC-ωPBE-D3(BJ)": -41.2, "ωB97M-V in C-PCM": -23.5}, "energy_without_thermal_terms_by_ωB97M-V_kJ_per_mol": -106.4, "note": "It's the same molecule as intermediate 1, but for its conformer and any protons away from the centre, with a like group named as the one that leaves. So no saddle need be crossed between them.", "centre": "Si2", "centre's_charge": 1.82, "centre's_neighbours": [{"atoms": "Si2–N5", "group": "NH₃, which leaves", "length_ang": 1.985, "bond_order": 0.42, "charge": -0.78, "hydrogen_bonds_accepted": 0}, {"atoms": "Si2–N1", "group": "NH₂", "length_ang": 1.709, "bond_order": 0.85, "charge": -1.04, "hydrogen_bonds_accepted": 0, "angle_from_the_leaving_atom": 89}, {"atoms": "Si2–N3", "group": "NH₂", "length_ang": 1.769, "bond_order": 0.7, "charge": -0.98, "hydrogen_bonds_accepted": 1, "angle_from_the_leaving_atom": 89}, {"atoms": "Si2–O4", "group": "OH", "length_ang": 1.701, "bond_order": 0.62, "charge": -0.85, "hydrogen_bonds_accepted": 1, "angle_from_the_leaving_atom": 87}, {"atoms": "Si2–F6", "group": "F", "length_ang": 1.708, "bond_order": 0.49, "charge": -0.66, "hydrogen_bonds_accepted": 0, "angle_from_the_leaving_atom": 178}]}, {"point": "saddle 2", "what": "Between the two ends of its descents, H24 moves from O9 to N3 and H30 moves from O14 to O11.", "unstable_mode_per_cm": "514i", "that_mode_mostly_changes": ["O11–H30", "O14–H30"], "free_energy_at_25_C_kJ_per_mol": {"ωB97M-V": -35.0, "PBE0-D3(BJ)": -41.5, "r²SCAN-D4": -51.9, "LC-ωPBE-D3(BJ)": -38.6, "ωB97M-V in C-PCM": -26.5}, "energy_without_thermal_terms_by_ωB97M-V_kJ_per_mol": -102.8, "note": "By ωB97M-V, with the thermal terms, it lies under a neighbouring minimum, and so is no barrier from that side.", "centre": "Si2", "centre's_charge": 1.81, "centre's_neighbours": [{"atoms": "Si2–N5", "group": "NH₃, which leaves", "length_ang": 1.979, "bond_order": 0.43, "charge": -0.78, "hydrogen_bonds_accepted": 0}, {"atoms": "Si2–N1", "group": "NH₂", "length_ang": 1.705, "bond_order": 0.86, "charge": -1.04, "hydrogen_bonds_accepted": 0, "angle_from_the_leaving_atom": 90}, {"atoms": "Si2–N3", "group": "NH₂", "length_ang": 1.776, "bond_order": 0.69, "charge": -0.97, "hydrogen_bonds_accepted": 1, "angle_from_the_leaving_atom": 89}, {"atoms": "Si2–O4", "group": "OH", "length_ang": 1.681, "bond_order": 0.67, "charge": -0.91, "hydrogen_bonds_accepted": 1, "angle_from_the_leaving_atom": 88}, {"atoms": "Si2–F6", "group": "F", "length_ang": 1.753, "bond_order": 0.45, "charge": -0.62, "hydrogen_bonds_accepted": 1, "angle_from_the_leaving_atom": 177}], "other_changing_bonds": [{"atoms": "N3–H24", "length_ang": 1.529, "bond_order": 0.24}, {"atoms": "O9–H24", "length_ang": 1.069, "bond_order": 0.59}, {"atoms": "O11–H30", "length_ang": 1.241, "bond_order": 0.39}, {"atoms": "O14–H30", "length_ang": 1.178, "bond_order": 0.44}]}, {"point": "intermediate 3", "what": "an adduct", "molecules": "SiH₉N₃OF⁺ + H₂PO₄⁻ + 3 H₂O", "free_energy_at_25_C_kJ_per_mol": {"ωB97M-V": -97.8, "PBE0-D3(BJ)": -98.1, "r²SCAN-D4": -106.7, "LC-ωPBE-D3(BJ)": -101.2, "ωB97M-V in C-PCM": -84.4}, "energy_without_thermal_terms_by_ωB97M-V_kJ_per_mol": -185.7, "note": "It's the same molecule as intermediate 7, but for its conformer and any protons away from the centre, with a like group named as the one that leaves. So no saddle need be crossed between them.", "centre": "Si2", "centre's_charge": 1.85, "centre's_neighbours": [{"atoms": "Si2–N5", "group": "NH₃, which leaves", "length_ang": 1.933, "bond_order": 0.48, "charge": -0.77, "hydrogen_bonds_accepted": 0}, {"atoms": "Si2–N1", "group": "NH₃", "length_ang": 1.946, "bond_order": 0.46, "charge": -0.76, "hydrogen_bonds_accepted": 0, "angle_from_the_leaving_atom": 176}, {"atoms": "Si2–N3", "group": "NH₂", "length_ang": 1.728, "bond_order": 0.78, "charge": -1.01, "hydrogen_bonds_accepted": 1, "angle_from_the_leaving_atom": 91}, {"atoms": "Si2–O4", "group": "OH", "length_ang": 1.644, "bond_order": 0.75, "charge": -0.91, "hydrogen_bonds_accepted": 1, "angle_from_the_leaving_atom": 93}, {"atoms": "Si2–F6", "group": "F", "length_ang": 1.64, "bond_order": 0.58, "charge": -0.6, "hydrogen_bonds_accepted": 0, "angle_from_the_leaving_atom": 89}]}, {"point": "saddle 3", "what": "Between the two ends of its descents, H24 moves from O9 to N3.", "unstable_mode_per_cm": "806i", "that_mode_mostly_changes": ["O9–H24", "N3–H24"], "free_energy_at_25_C_kJ_per_mol": {"ωB97M-V": -75.2, "PBE0-D3(BJ)": -85.5, "r²SCAN-D4": -96.7, "LC-ωPBE-D3(BJ)": -83.1, "ωB97M-V in C-PCM": -57.7}, "energy_without_thermal_terms_by_ωB97M-V_kJ_per_mol": -162.3, "note": "By ωB97M-V, with the thermal terms, it lies under a neighbouring minimum, and so is no barrier from that side.", "centre": "Si2", "centre's_charge": 1.88, "centre's_neighbours": [{"atoms": "Si2–N5", "group": "NH₃, which leaves", "length_ang": 1.918, "bond_order": 0.5, "charge": -0.78, "hydrogen_bonds_accepted": 0}, {"atoms": "Si2–N1", "group": "NH₃", "length_ang": 1.937, "bond_order": 0.47, "charge": -0.77, "hydrogen_bonds_accepted": 0, "angle_from_the_leaving_atom": 176}, {"atoms": "Si2–N3", "group": "NH₃", "length_ang": 1.793, "bond_order": 0.63, "charge": -0.89, "hydrogen_bonds_accepted": 0, "angle_from_the_leaving_atom": 89}, {"atoms": "Si2–O4", "group": "OH", "length_ang": 1.624, "bond_order": 0.81, "charge": -0.93, "hydrogen_bonds_accepted": 0, "angle_from_the_leaving_atom": 95}, {"atoms": "Si2–F6", "group": "F", "length_ang": 1.631, "bond_order": 0.6, "charge": -0.59, "hydrogen_bonds_accepted": 0, "angle_from_the_leaving_atom": 89}], "other_changing_bonds": [{"atoms": "N3–H24", "length_ang": 1.25, "bond_order": 0.46}, {"atoms": "O9–H24", "length_ang": 1.255, "bond_order": 0.38}]}, {"point": "intermediate 4", "what": "an adduct", "molecules": "SiH₁₀N₃OF²⁺ + HPO₄²⁻ + 3 H₂O", "free_energy_at_25_C_kJ_per_mol": {"ωB97M-V": -67.5, "PBE0-D3(BJ)": -76.9, "r²SCAN-D4": -87.0, "LC-ωPBE-D3(BJ)": -75.5, "ωB97M-V in C-PCM": -46.4}, "energy_without_thermal_terms_by_ωB97M-V_kJ_per_mol": -164.4, "centre": "Si2", "centre's_charge": 1.89, "centre's_neighbours": [{"atoms": "Si2–N5", "group": "NH₃, which leaves", "length_ang": 1.907, "bond_order": 0.51, "charge": -0.79, "hydrogen_bonds_accepted": 0}, {"atoms": "Si2–N1", "group": "NH₃", "length_ang": 1.931, "bond_order": 0.48, "charge": -0.77, "hydrogen_bonds_accepted": 0, "angle_from_the_leaving_atom": 175}, {"atoms": "Si2–N3", "group": "NH₃", "length_ang": 1.83, "bond_order": 0.58, "charge": -0.83, "hydrogen_bonds_accepted": 0, "angle_from_the_leaving_atom": 89}, {"atoms": "Si2–O4", "group": "OH", "length_ang": 1.616, "bond_order": 0.84, "charge": -0.93, "hydrogen_bonds_accepted": 0, "angle_from_the_leaving_atom": 95}, {"atoms": "Si2–F6", "group": "F", "length_ang": 1.628, "bond_order": 0.61, "charge": -0.59, "hydrogen_bonds_accepted": 0, "angle_from_the_leaving_atom": 89}]}, {"point": "saddle 4", "what": "Between the two ends of its descents, Si2–O13 forms.", "unstable_mode_per_cm": "47i", "that_mode_mostly_changes": ["Si2–O13"], "free_energy_at_25_C_kJ_per_mol": {"ωB97M-V": -54.9, "PBE0-D3(BJ)": -59.5, "r²SCAN-D4": -68.0, "LC-ωPBE-D3(BJ)": -61.8, "ωB97M-V in C-PCM": -31.7}, "energy_without_thermal_terms_by_ωB97M-V_kJ_per_mol": -136.3, "centre": "Si2", "centre's_charge": 1.89, "centre's_neighbours": [{"atoms": "Si2–N5", "group": "NH₃, which leaves", "length_ang": 1.857, "bond_order": 0.56, "charge": -0.8, "hydrogen_bonds_accepted": 0}, {"atoms": "Si2–N1", "group": "NH₃", "length_ang": 1.902, "bond_order": 0.51, "charge": -0.78, "hydrogen_bonds_accepted": 0, "angle_from_the_leaving_atom": 88}, {"atoms": "Si2–N3", "group": "NH₃", "length_ang": 1.917, "bond_order": 0.5, "charge": -0.78, "hydrogen_bonds_accepted": 0, "angle_from_the_leaving_atom": 88}, {"atoms": "Si2–O4", "group": "OH", "length_ang": 1.619, "bond_order": 0.8, "charge": -0.96, "hydrogen_bonds_accepted": 0, "angle_from_the_leaving_atom": 112}, {"atoms": "Si2–F6", "group": "F", "length_ang": 1.636, "bond_order": 0.61, "charge": -0.59, "hydrogen_bonds_accepted": 0, "angle_from_the_leaving_atom": 134}, {"atoms": "Si2–O13", "group": "OH₂", "length_ang": 3.095, "bond_order": 0.03, "charge": -0.8, "hydrogen_bonds_accepted": 0, "angle_from_the_leaving_atom": 68}]}, {"point": "intermediate 5", "what": "an adduct", "molecules": "SiH₁₂N₃O₂F²⁺ + HPO₄²⁻ + 2 H₂O", "free_energy_at_25_C_kJ_per_mol": {"ωB97M-V": -96.9, "PBE0-D3(BJ)": -102.0, "r²SCAN-D4": -112.9, "LC-ωPBE-D3(BJ)": -107.6, "ωB97M-V in C-PCM": -75.2}, "energy_without_thermal_terms_by_ωB97M-V_kJ_per_mol": -193.8, "centre": "Si2", "centre's_charge": 1.83, "centre's_neighbours": [{"atoms": "Si2–N5", "group": "NH₃, which leaves", "length_ang": 1.944, "bond_order": 0.48, "charge": -0.77, "hydrogen_bonds_accepted": 0}, {"atoms": "Si2–N1", "group": "NH₃", "length_ang": 1.956, "bond_order": 0.46, "charge": -0.77, "hydrogen_bonds_accepted": 0, "angle_from_the_leaving_atom": 88}, {"atoms": "Si2–N3", "group": "NH₃", "length_ang": 1.923, "bond_order": 0.49, "charge": -0.78, "hydrogen_bonds_accepted": 0, "angle_from_the_leaving_atom": 89}, {"atoms": "Si2–O4", "group": "OH", "length_ang": 1.703, "bond_order": 0.65, "charge": -0.94, "hydrogen_bonds_accepted": 0, "angle_from_the_leaving_atom": 177}, {"atoms": "Si2–F6", "group": "F", "length_ang": 1.683, "bond_order": 0.53, "charge": -0.64, "hydrogen_bonds_accepted": 0, "angle_from_the_leaving_atom": 87}, {"atoms": "Si2–O13", "group": "OH₂", "length_ang": 1.81, "bond_order": 0.48, "charge": -0.73, "hydrogen_bonds_accepted": 0, "angle_from_the_leaving_atom": 87}]}, {"point": "saddle 5", "what": "Between the two ends of its descents, H22 moves from O13 to O14 and H30 moves from O14 to O11.", "unstable_mode_per_cm": "614i", "that_mode_mostly_changes": ["O13–H22", "O14–H22"], "free_energy_at_25_C_kJ_per_mol": {"ωB97M-V": -98.4, "PBE0-D3(BJ)": -106.2, "r²SCAN-D4": -119.1, "LC-ωPBE-D3(BJ)": -110.9, "ωB97M-V in C-PCM": -77.8}, "energy_without_thermal_terms_by_ωB97M-V_kJ_per_mol": -186.5, "note": "By ωB97M-V, with the thermal terms, it lies under a neighbouring minimum, and so is no barrier from that side.", "centre": "Si2", "centre's_charge": 1.82, "centre's_neighbours": [{"atoms": "Si2–N5", "group": "NH₃, which leaves", "length_ang": 1.956, "bond_order": 0.47, "charge": -0.77, "hydrogen_bonds_accepted": 0}, {"atoms": "Si2–N1", "group": "NH₃", "length_ang": 1.977, "bond_order": 0.44, "charge": -0.77, "hydrogen_bonds_accepted": 0, "angle_from_the_leaving_atom": 87}, {"atoms": "Si2–N3", "group": "NH₃", "length_ang": 1.933, "bond_order": 0.47, "charge": -0.78, "hydrogen_bonds_accepted": 0, "angle_from_the_leaving_atom": 89}, {"atoms": "Si2–O4", "group": "OH", "length_ang": 1.711, "bond_order": 0.64, "charge": -0.95, "hydrogen_bonds_accepted": 0, "angle_from_the_leaving_atom": 176}, {"atoms": "Si2–F6", "group": "F", "length_ang": 1.691, "bond_order": 0.52, "charge": -0.64, "hydrogen_bonds_accepted": 0, "angle_from_the_leaving_atom": 87}, {"atoms": "Si2–O13", "group": "OH", "length_ang": 1.76, "bond_order": 0.55, "charge": -0.81, "hydrogen_bonds_accepted": 1, "angle_from_the_leaving_atom": 88}], "other_changing_bonds": [{"atoms": "O11–H30", "length_ang": 1.4, "bond_order": 0.27}, {"atoms": "O13–H22", "length_ang": 1.241, "bond_order": 0.39}, {"atoms": "O14–H22", "length_ang": 1.173, "bond_order": 0.46}, {"atoms": "O14–H30", "length_ang": 1.074, "bond_order": 0.57}]}, {"point": "intermediate 6", "what": "an adduct", "molecules": "SiH₁₁N₃O₂F⁺ + H₂PO₄⁻ + 2 H₂O", "free_energy_at_25_C_kJ_per_mol": {"ωB97M-V": -139.7, "PBE0-D3(BJ)": -137.0, "r²SCAN-D4": -145.0, "LC-ωPBE-D3(BJ)": -144.6, "ωB97M-V in C-PCM": -132.4}, "energy_without_thermal_terms_by_ωB97M-V_kJ_per_mol": -230.9, "centre": "Si2", "centre's_charge": 1.83, "centre's_neighbours": [{"atoms": "Si2–N5", "group": "NH₃, which leaves", "length_ang": 1.942, "bond_order": 0.47, "charge": -0.76, "hydrogen_bonds_accepted": 0}, {"atoms": "Si2–N1", "group": "NH₃", "length_ang": 1.945, "bond_order": 0.46, "charge": -0.77, "hydrogen_bonds_accepted": 0, "angle_from_the_leaving_atom": 86}, {"atoms": "Si2–N3", "group": "NH₃", "length_ang": 1.953, "bond_order": 0.45, "charge": -0.76, "hydrogen_bonds_accepted": 0, "angle_from_the_leaving_atom": 89}, {"atoms": "Si2–O4", "group": "OH", "length_ang": 1.72, "bond_order": 0.63, "charge": -0.95, "hydrogen_bonds_accepted": 0, "angle_from_the_leaving_atom": 179}, {"atoms": "Si2–F6", "group": "F", "length_ang": 1.708, "bond_order": 0.5, "charge": -0.65, "hydrogen_bonds_accepted": 0, "angle_from_the_leaving_atom": 87}, {"atoms": "Si2–O13", "group": "OH", "length_ang": 1.735, "bond_order": 0.57, "charge": -0.89, "hydrogen_bonds_accepted": 1, "angle_from_the_leaving_atom": 88}]}, {"point": "saddle 6", "what": "Between the two ends of its descents, Si2–N5 breaks.", "unstable_mode_per_cm": "141i", "that_mode_mostly_changes": ["Si2–N5"], "free_energy_at_25_C_kJ_per_mol": {"ωB97M-V": -104.1, "PBE0-D3(BJ)": -99.8, "r²SCAN-D4": -110.4, "LC-ωPBE-D3(BJ)": -102.5, "ωB97M-V in C-PCM": -101.2}, "energy_without_thermal_terms_by_ωB97M-V_kJ_per_mol": -181.5, "centre": "Si2", "centre's_charge": 1.9, "centre's_neighbours": [{"atoms": "Si2–N5", "group": "NH₃, which leaves", "length_ang": 2.937, "bond_order": 0.08, "charge": -0.85, "hydrogen_bonds_accepted": 0}, {"atoms": "Si2–N1", "group": "NH₃", "length_ang": 1.924, "bond_order": 0.48, "charge": -0.77, "hydrogen_bonds_accepted": 0, "angle_from_the_leaving_atom": 83}, {"atoms": "Si2–N3", "group": "NH₃", "length_ang": 1.918, "bond_order": 0.48, "charge": -0.77, "hydrogen_bonds_accepted": 0, "angle_from_the_leaving_atom": 84}, {"atoms": "Si2–O4", "group": "OH", "length_ang": 1.638, "bond_order": 0.75, "charge": -0.95, "hydrogen_bonds_accepted": 0, "angle_from_the_leaving_atom": 180}, {"atoms": "Si2–F6", "group": "F", "length_ang": 1.653, "bond_order": 0.57, "charge": -0.61, "hydrogen_bonds_accepted": 0, "angle_from_the_leaving_atom": 73}, {"atoms": "Si2–O13", "group": "OH", "length_ang": 1.689, "bond_order": 0.64, "charge": -0.89, "hydrogen_bonds_accepted": 1, "angle_from_the_leaving_atom": 71}]}, {"point": "the products' complex", "molecules": "SiH₈N₂O₂F⁺ + H₂PO₄⁻ + NH₃ + 2 H₂O", "free_energy_at_25_C_kJ_per_mol": {"ωB97M-V": -140.7, "PBE0-D3(BJ)": -143.3, "r²SCAN-D4": -156.5, "LC-ωPBE-D3(BJ)": -142.8, "ωB97M-V in C-PCM": -135.4}, "energy_without_thermal_terms_by_ωB97M-V_kJ_per_mol": -226.3, "centre": "Si2", "centre's_charge": 1.89, "centre's_neighbours": [{"atoms": "Si2–N5", "group": "NH₃, which leaves", "length_ang": 3.837, "bond_order": 0, "charge": -0.81, "hydrogen_bonds_accepted": 1}, {"atoms": "Si2–N1", "group": "NH₃", "length_ang": 1.955, "bond_order": 0.45, "charge": -0.76, "hydrogen_bonds_accepted": 0}, {"atoms": "Si2–N3", "group": "NH₃", "length_ang": 1.931, "bond_order": 0.48, "charge": -0.77, "hydrogen_bonds_accepted": 0}, {"atoms": "Si2–O4", "group": "OH", "length_ang": 1.636, "bond_order": 0.77, "charge": -0.95, "hydrogen_bonds_accepted": 0}, {"atoms": "Si2–F6", "group": "F", "length_ang": 1.644, "bond_order": 0.57, "charge": -0.61, "hydrogen_bonds_accepted": 0}, {"atoms": "Si2–O14", "group": "OH", "length_ang": 1.637, "bond_order": 0.76, "charge": -0.93, "hydrogen_bonds_accepted": 1}]}], "barrier": {"at_25_C_kJ_per_mol": {"ωB97M-V": 43.0, "PBE0-D3(BJ)": 43.0, "r²SCAN-D4": 41.9, "LC-ωPBE-D3(BJ)": 42.2, "ωB97M-V in C-PCM": 56.9}, "range_over_the_methods_kJ_per_mol": 15.0, "that_range_as_percent_of_ωB97M-V's_barrier": 35, "by_ωB97M-V_it_runs": "from intermediate 7, a side well that is reached more easily than that top, to saddle 4", "its_parts_by_ωB97M-V_kJ_per_mol": {"energy_in_a_vacuum": 126.0, "the_continuum": -78.3, "zero_point_energy": -3.5, "thermal_enthalpy": 1.1, "minus_T_times_entropy": -2.4}, "the_same_rise_by_the_structures'_B3LYP-D4_kJ_per_mol": 36.1}, "rates": [{"celsius": 25, "barrier_by_ωB97M-V_kJ_per_mol": 43.0, "log10_of_the_rate_per_second_with_1_mol_per_L_of_etchant_with_its_parts_together": {"ωB97M-V": 5.3, "PBE0-D3(BJ)": 5.3, "r²SCAN-D4": 5.4, "LC-ωPBE-D3(BJ)": 5.4, "ωB97M-V in C-PCM": 2.8}}, {"celsius": 80, "barrier_by_ωB97M-V_kJ_per_mol": 42.7, "log10_of_the_rate_per_second_with_1_mol_per_L_of_etchant_with_its_parts_together": {"ωB97M-V": 6.5, "PBE0-D3(BJ)": 6.6, "r²SCAN-D4": 6.7, "LC-ωPBE-D3(BJ)": 6.7, "ωB97M-V in C-PCM": 4.5}}, {"celsius": 160, "barrier_by_ωB97M-V_kJ_per_mol": 42.7, "log10_of_the_rate_per_second_with_1_mol_per_L_of_etchant_with_its_parts_together": {"ωB97M-V": 7.8, "PBE0-D3(BJ)": 7.9, "r²SCAN-D4": 8.0, "LC-ωPBE-D3(BJ)": 8.0, "ωB97M-V in C-PCM": 6.2}}], "another_path": {"mechanism": "associative: the centre takes a new group, and the bond breaks afterwards", "points": ["the reactants' complex", {"point": "saddle 7", "what": "Between the two ends of its descents, Si2–F6 forms, H22 moves from F6 to O14, H23 moves from O7 to N3 and H30 moves from O14 to O10.", "unstable_mode_per_cm": "197i", "that_mode_mostly_changes": ["Si2–F6", "F6–H22", "O14–H22"], "free_energy_at_25_C_kJ_per_mol": {"ωB97M-V": -2.0, "PBE0-D3(BJ)": -10.2, "r²SCAN-D4": -17.2, "LC-ωPBE-D3(BJ)": -7.0, "ωB97M-V in C-PCM": 8.3}, "energy_without_thermal_terms_by_ωB97M-V_kJ_per_mol": -71.8, "centre": "Si2", "centre's_charge": 1.81, "centre's_neighbours": [{"atoms": "Si2–N5", "group": "NH₃, which leaves", "length_ang": 1.864, "bond_order": 0.53, "charge": -0.79, "hydrogen_bonds_accepted": 0}, {"atoms": "Si2–N1", "group": "NH₂", "length_ang": 1.69, "bond_order": 0.88, "charge": -1.04, "hydrogen_bonds_accepted": 0, "angle_from_the_leaving_atom": 99}, {"atoms": "Si2–N3", "group": "NH₂", "length_ang": 1.743, "bond_order": 0.74, "charge": -0.99, "hydrogen_bonds_accepted": 1, "angle_from_the_leaving_atom": 98}, {"atoms": "Si2–O4", "group": "OH", "length_ang": 1.628, "bond_order": 0.79, "charge": -0.93, "hydrogen_bonds_accepted": 0, "angle_from_the_leaving_atom": 100}, {"atoms": "Si2–F6", "group": "F", "length_ang": 2.404, "bond_order": 0.14, "charge": -0.62, "hydrogen_bonds_accepted": 1, "angle_from_the_leaving_atom": 176}], "other_changing_bonds": [{"atoms": "F6–H22", "length_ang": 1.168, "bond_order": 0.38}, {"atoms": "O7–H23", "length_ang": 1.032, "bond_order": 0.66}, {"atoms": "O14–H22", "length_ang": 1.182, "bond_order": 0.45}]}, "intermediate 3", "saddle 3", "intermediate 4", "saddle 4", "intermediate 5", "saddle 5", "intermediate 6", "saddle 6", "the products' complex"], "barrier_at_25_C_kJ_per_mol": {"ωB97M-V": 43.0, "PBE0-D3(BJ)": 43.0, "r²SCAN-D4": 41.9, "LC-ωPBE-D3(BJ)": 42.2, "ωB97M-V in C-PCM": 56.9}}, "other_minima": [{"point": "intermediate 7", "what": "an adduct", "molecules": "SiH₉N₃OF⁺ + H₂PO₄⁻ + 3 H₂O", "free_energy_at_25_C_kJ_per_mol": {"ωB97M-V": -97.9, "PBE0-D3(BJ)": -102.5, "r²SCAN-D4": -109.9, "LC-ωPBE-D3(BJ)": -102.9, "ωB97M-V in C-PCM": -88.6}, "energy_without_thermal_terms_by_ωB97M-V_kJ_per_mol": -184.1, "note": "It's the same molecule as intermediate 3, but for its conformer and any protons away from the centre, with a like group named as the one that leaves. So no saddle need be crossed between them.", "centre": "Si2", "centre's_charge": 1.85, "centre's_neighbours": [{"atoms": "Si2–N5", "group": "NH₂, which leaves", "length_ang": 1.725, "bond_order": 0.79, "charge": -1.02, "hydrogen_bonds_accepted": 1}, {"atoms": "Si2–N1", "group": "NH₃", "length_ang": 1.951, "bond_order": 0.45, "charge": -0.76, "hydrogen_bonds_accepted": 0, "angle_from_the_leaving_atom": 91}, {"atoms": "Si2–N3", "group": "NH₃", "length_ang": 1.933, "bond_order": 0.48, "charge": -0.77, "hydrogen_bonds_accepted": 0, "angle_from_the_leaving_atom": 92}, {"atoms": "Si2–O4", "group": "OH", "length_ang": 1.639, "bond_order": 0.77, "charge": -0.95, "hydrogen_bonds_accepted": 0, "angle_from_the_leaving_atom": 123}, {"atoms": "Si2–F6", "group": "F", "length_ang": 1.645, "bond_order": 0.58, "charge": -0.6, "hydrogen_bonds_accepted": 0, "angle_from_the_leaving_atom": 122}]}], "ways_into_side_wells": [{"from": "intermediate 4", "to": "an adduct", "point": "saddle 8", "what": "Between the two ends of its descents, Si2–O11 forms.", "unstable_mode_per_cm": "104i", "that_mode_mostly_changes": ["Si2–O11"], "free_energy_at_25_C_kJ_per_mol": {"ωB97M-V": -46.4, "PBE0-D3(BJ)": -50.2, "r²SCAN-D4": -59.5, "LC-ωPBE-D3(BJ)": -51.7, "ωB97M-V in C-PCM": -27.7}, "energy_without_thermal_terms_by_ωB97M-V_kJ_per_mol": -140.2, "centre": "Si2", "centre's_charge": 1.89, "centre's_neighbours": [{"atoms": "Si2–N5", "group": "NH₃, which leaves", "length_ang": 1.907, "bond_order": 0.5, "charge": -0.78, "hydrogen_bonds_accepted": 0}, {"atoms": "Si2–N1", "group": "NH₃", "length_ang": 1.925, "bond_order": 0.49, "charge": -0.78, "hydrogen_bonds_accepted": 0, "angle_from_the_leaving_atom": 175}, {"atoms": "Si2–N3", "group": "NH₃", "length_ang": 1.858, "bond_order": 0.57, "charge": -0.8, "hydrogen_bonds_accepted": 0, "angle_from_the_leaving_atom": 89}, {"atoms": "Si2–O4", "group": "OH", "length_ang": 1.647, "bond_order": 0.75, "charge": -0.94, "hydrogen_bonds_accepted": 0, "angle_from_the_leaving_atom": 92}, {"atoms": "Si2–F6", "group": "F", "length_ang": 1.622, "bond_order": 0.62, "charge": -0.59, "hydrogen_bonds_accepted": 0, "angle_from_the_leaving_atom": 92}, {"atoms": "Si2–O11", "group": "O(P)", "length_ang": 2.845, "bond_order": 0.06, "charge": -1.06, "hydrogen_bonds_accepted": 2, "angle_from_the_leaving_atom": 83}]}], "net_reaction": {"about": "That bond's reaction with the neutral reagent, between separate molecules in the continuum with no explicit water, each at 1 mol/L but for water, which is pure. Against eight measured equilibria, ωB97M-V's net reactions are 28 kJ/mol (109%) too favourable for the four in which HF replaces a borate's OH, and 6 (47%) off on average for the rest. Against the NBS tables (Wagman et al., J. Phys. Chem. Ref. Data 11, Suppl. 2, 1982), ωB97M-V in SMD hydrates a lone HF 14 kJ/mol (43%) too weakly, and a water 4 kJ/mol (16%) too strongly, which by itself makes the side with HF too high.", "smiles": "F + N[Si](N)(N)O >> N + N[Si](N)(O)F", "free_energy_at_25_C_kJ_per_mol": {"ωB97M-V": -93.7, "PBE0-D3(BJ)": -89.7, "r²SCAN-D4": -97.8, "LC-ωPBE-D3(BJ)": -90.5, "CCSD(T)": -92.8, "ωB97M-V in C-PCM": -95.4}, "energy_without_thermal_terms_by_ωB97M-V_kJ_per_mol": -90.4}, "other_saddles_or_held_points": {"about": "These are the structures' own B3LYP-D4 energies, with no thermal terms, above the reactants' complex. None is on the paths above.", "list": [{"between": ["an adduct", "an adduct"], "is_a_saddle": true, "energy_kJ_per_mol": -70.9, "changing_bonds_ang": ["O–H 1.18", "O–H 1.24"]}, {"between": ["an adduct", "an adduct"], "is_a_saddle": true, "energy_kJ_per_mol": -45.5, "changing_bonds_ang": ["Si–O 2.74"]}, {"between": ["intermediate 7", "intermediate 4"], "is_a_saddle": true, "energy_kJ_per_mol": -41.0, "changing_bonds_ang": ["N–H 1.23", "O–H 1.29"]}, {"between": ["intermediate 6", "intermediate 4"], "is_a_saddle": true, "energy_kJ_per_mol": -36.0, "changing_bonds_ang": ["Si–O 2.93"]}, {"between": ["intermediate 6", "an adduct"], "is_a_saddle": true, "energy_kJ_per_mol": -33.7, "changing_bonds_ang": ["Si–F 2.60"]}, {"between": ["an adduct", "an adduct"], "is_a_saddle": true, "energy_kJ_per_mol": -31.7, "changing_bonds_ang": ["Si–O 2.70", "F–H 1.36", "O–H 1.06"]}, {"between": ["an adduct", "an adduct"], "is_a_saddle": true, "energy_kJ_per_mol": -26.6, "changing_bonds_ang": ["Si–F 2.68"]}, {"between": ["intermediate 7", "intermediate 1"], "is_a_saddle": true, "energy_kJ_per_mol": 2.7, "changing_bonds_ang": ["N–H 4.06"]}]}, "starts_in_the_search": 8236, "series": ["Si–NH₂, with NH₂ or OH on the centre, in which what changes is the number of OH groups on the centre", "Si(NH₂)₂(OH)–NH₂ with each etchant"], "structures_ang": {"the separate cluster": ["N 0.001 1.604 -0.238", "Si 0.127 -0.075 0.105", "N -1.036 -0.932 1.031", "N 0.137 -0.829 -1.426", "O 1.470 -0.211 1.086", "H -0.708 1.931 -0.892", "H 0.132 2.283 0.509", "H -1.070 -0.804 2.040", "H -1.974 -1.060 0.658", "H 0.073 -1.840 -1.516", "H 0.624 -0.414 -2.216", "H 2.225 0.349 0.857"], "the reactants' complex": ["N 0.312 -0.647 1.834", "Si -0.012 -2.249 1.309", "N 1.668 -2.793 0.770", "O -0.923 -2.332 -0.024", "N -0.634 -3.292 2.471", "F -2.439 0.598 1.411", "O 0.144 1.833 -2.525", "P -0.296 0.875 -1.359", "O -0.277 -0.544 -1.877", "O 0.846 1.071 -0.263", "O -1.630 1.315 -0.771", "O -2.190 3.984 -0.512", "O 0.004 4.382 -2.051", "O 2.159 -1.773 -1.790", "H -0.510 -0.136 2.169", "H 1.075 -0.523 2.505", "H 1.715 -3.814 0.654", "H 2.408 -2.549 1.442", "H -0.724 -1.705 -0.778", "H -0.379 -3.215 3.453", "H -1.010 -4.210 2.240", "H -2.096 0.876 0.506", "H 0.118 2.832 -2.330", "H 1.941 -2.377 -0.162", "H 0.725 0.455 0.526", "H -2.111 4.217 0.425", "H -2.031 3.009 -0.550", "H 0.755 4.697 -1.524", "H -0.774 4.391 -1.435", "H 1.311 -1.278 -1.916", "H 2.855 -1.102 -1.848"], "saddle 1": ["N 0.378 -0.700 1.903", "Si -0.088 -2.216 1.212", "N 1.225 -3.277 2.029", "O 0.373 -2.421 -0.329", "N -1.449 -3.106 1.699", "F -1.840 -0.819 0.257", "O -0.289 1.558 -3.302", "P 0.111 0.842 -1.959", "O 0.434 -0.595 -2.227", "O 1.372 1.666 -1.469", "O -1.015 1.034 -0.923", "O -1.923 3.578 -0.487", "O -1.120 4.009 -3.051", "O 2.489 0.597 0.623", "H -0.325 0.037 1.847", "H 0.705 -0.748 2.871", "H 1.223 -4.235 1.655", "H 1.115 -3.363 3.049", "H 0.375 -1.692 -1.013", "H -1.438 -3.631 2.571", "H -2.380 -2.758 1.487", "H -1.462 0.052 -0.314", "H -0.591 2.526 -3.221", "H 2.170 -2.907 1.867", "H 1.825 1.266 -0.652", "H -1.375 3.999 0.192", "H -1.597 2.646 -0.540", "H -0.388 4.644 -3.091", "H -1.410 4.001 -2.101", "H 1.759 0.082 1.076", "H 3.133 -0.070 0.341"], "intermediate 1": ["N 0.268 -0.613 2.066", "Si -0.235 -2.053 1.192", "N 1.171 -3.096 2.131", "O 0.631 -2.346 -0.204", "N -1.415 -3.167 1.744", "F -1.473 -1.126 0.355", "O -0.370 1.540 -3.429", "P 0.041 0.733 -2.161", "O 0.228 -0.714 -2.441", "O 1.305 1.473 -1.608", "O -1.121 0.977 -1.099", "O -1.460 3.702 -0.417", "O -0.754 4.044 -3.026", "O 2.213 0.703 0.645", "H -0.447 0.108 2.154", "H 0.698 -0.741 2.982", "H 1.241 -4.047 1.758", "H 1.020 -3.186 3.141", "H 0.401 -1.815 -0.997", "H -1.234 -3.956 2.356", "H -2.403 -3.043 1.549", "H -1.301 0.194 -0.506", "H -0.527 2.550 -3.304", "H 2.096 -2.672 2.005", "H 1.668 1.140 -0.698", "H -0.768 3.986 0.200", "H -1.367 2.728 -0.472", "H -1.032 4.046 -2.072", "H -1.516 4.386 -3.520", "H 1.506 0.195 1.162", "H 2.936 0.071 0.511"], "intermediate 2": ["N -3.017 -0.950 -1.771", "Si -1.642 -0.095 -1.223", "N -0.383 0.640 -2.225", "O -1.306 -0.015 0.442", "N -0.612 -1.792 -1.239", "F -2.486 1.389 -1.183", "O 1.940 3.575 1.099", "P 1.263 2.176 0.687", "O 1.256 2.238 -0.895", "O 2.150 1.036 1.145", "O -0.134 2.204 1.245", "O -0.512 -1.677 2.063", "O 2.118 -1.265 -0.334", "O 1.480 -0.577 3.114", "H -3.902 -0.485 -1.943", "H -3.048 -1.943 -1.977", "H 0.219 0.017 -2.764", "H -0.745 1.350 -2.863", "H -0.992 0.873 0.784", "H 0.367 -1.639 -0.930", "H -0.572 -2.226 -2.166", "H 1.244 -0.066 3.904", "H 2.893 3.623 0.916", "H 0.619 1.570 -1.379", "H -1.010 -2.494 -0.609", "H -1.210 -1.832 2.722", "H -0.883 -0.964 1.333", "H 2.699 -1.126 -1.096", "H 2.149 -0.413 0.168", "H 1.749 0.098 2.421", "H 0.308 -1.229 2.554"], "saddle 2": ["N -2.419 -1.702 -1.244", "Si -1.066 -0.763 -0.805", "N -0.249 0.451 -1.810", "O -0.370 -1.037 0.701", "N 0.141 -2.148 -1.541", "F -2.106 0.518 -0.214", "O 2.535 3.202 1.288", "P 2.016 1.797 0.724", "O 1.251 2.179 -0.589", "O 3.218 0.939 0.504", "O 1.013 1.192 1.726", "O -1.833 -0.629 3.041", "O 2.909 -1.288 -1.072", "O -1.316 1.755 1.995", "H -3.371 -1.388 -1.080", "H -2.377 -2.612 -1.690", "H 0.313 0.107 -2.589", "H -0.902 1.139 -2.189", "H 0.209 -0.333 1.061", "H 1.131 -1.873 -1.402", "H 0.013 -2.334 -2.541", "H -1.687 1.502 1.112", "H 1.830 3.840 1.493", "H 0.658 1.422 -1.054", "H 0.018 -3.042 -1.057", "H -2.761 -0.909 3.013", "H -1.429 -0.975 2.211", "H 3.366 -1.086 -1.902", "H 3.024 -0.477 -0.518", "H -0.159 1.575 1.865", "H -1.601 0.978 2.565"], "intermediate 3": ["N 0.851 -0.119 3.095", "Si 1.271 -0.402 1.216", "N -0.079 -1.466 1.039", "O 1.166 1.226 1.012", "N 1.799 -0.714 -0.617", "F 2.732 -0.971 1.696", "O -1.479 1.881 -1.522", "P -1.725 0.401 -1.642", "O -2.178 -0.215 -0.241", "O -3.061 0.263 -2.524", "O -0.603 -0.426 -2.214", "O 1.188 2.395 -1.391", "O -1.278 2.717 1.158", "O -0.387 -3.093 -1.619", "H 1.505 0.544 3.523", "H -0.087 0.275 3.232", "H -0.517 -1.857 1.873", "H -0.063 -2.179 0.303", "H 1.267 1.645 0.113", "H 2.101 -1.681 -0.773", "H 2.583 -0.120 -0.902", "H -1.460 2.484 0.221", "H 0.897 -0.977 3.657", "H -1.422 -0.636 0.277", "H -3.326 -0.657 -2.698", "H 1.336 3.350 -1.313", "H 0.210 2.290 -1.519", "H -1.268 -3.495 -1.606", "H -0.450 2.231 1.333", "H -0.541 -2.155 -1.886", "H 1.018 -0.536 -1.280"], "saddle 3": ["N 1.885 -0.713 2.483", "Si 1.901 -0.467 0.562", "N 0.779 -1.849 0.342", "O 1.342 1.039 0.797", "N 2.017 -0.291 -1.344", "F 3.498 -0.800 0.599", "O -2.977 0.623 -1.506", "P -1.829 -0.353 -1.589", "O -1.501 -0.965 -0.196", "O -2.314 -1.676 -2.409", "O -0.582 0.187 -2.273", "O -1.729 0.548 2.088", "O -2.321 2.633 0.254", "O 0.148 2.519 -1.040", "H 2.460 0.003 2.941", "H 0.942 -0.615 2.879", "H 0.637 -2.454 1.157", "H 1.029 -2.472 -0.434", "H 0.959 1.614 0.068", "H 2.447 -1.101 -1.803", "H 2.586 0.520 -1.611", "H -2.643 1.977 -0.415", "H 2.250 -1.620 2.796", "H -0.356 -1.420 0.043", "H -2.555 -1.484 -3.330", "H -1.692 -0.028 1.286", "H -2.517 0.254 2.569", "H -0.683 2.720 -0.547", "H -2.126 2.060 1.027", "H -0.125 1.765 -1.620", "H 1.070 -0.153 -1.775"], "intermediate 4": ["N 2.037 -0.655 2.482", "Si 1.925 -0.442 0.566", "N 0.750 -1.841 0.457", "O 1.384 1.063 0.796", "N 1.926 -0.343 -1.339", "F 3.499 -0.858 0.508", "O -2.963 0.762 -1.623", "P -1.826 -0.236 -1.729", "O -1.556 -0.945 -0.389", "O -2.267 -1.402 -2.790", "O -0.552 0.324 -2.354", "O -1.737 0.403 1.949", "O -2.313 2.618 0.277", "O 0.176 2.557 -0.978", "H 2.676 0.043 2.879", "H 1.134 -0.507 2.950", "H 0.525 -2.307 1.343", "H 1.071 -2.583 -0.178", "H 0.977 1.644 0.077", "H 2.277 -1.194 -1.792", "H 2.542 0.414 -1.658", "H -2.632 2.009 -0.439", "H 2.387 -1.571 2.787", "H -0.210 -1.492 0.049", "H -3.088 -1.852 -2.532", "H -1.713 -0.113 1.100", "H -2.523 0.081 2.415", "H -0.664 2.738 -0.490", "H -2.125 1.991 1.010", "H -0.092 1.835 -1.603", "H 0.975 -0.140 -1.752"], "saddle 4": ["N -1.319 -1.315 1.511", "Si 0.398 -1.198 0.702", "N 2.261 -0.990 0.299", "O -0.067 -1.685 -0.770", "N 0.286 0.647 0.885", "F 0.854 -2.415 1.695", "O -1.226 1.609 -1.104", "P -1.017 1.153 -2.558", "O -2.307 0.817 -3.262", "O -0.301 2.402 -3.341", "O 0.067 0.068 -2.650", "O 2.514 0.822 -1.877", "O 0.546 -0.309 3.662", "O -3.192 0.499 0.322", "H -1.270 -1.085 2.512", "H -1.680 -2.272 1.445", "H 2.657 -1.891 0.012", "H 2.825 -0.676 1.099", "H 0.000 -1.036 -1.553", "H -0.294 1.051 0.067", "H -0.181 0.943 1.749", "H -0.888 3.170 -3.432", "H -2.039 -0.693 1.077", "H 0.510 0.454 4.260", "H 2.442 -0.323 -0.487", "H 1.622 0.575 -2.248", "H 3.155 0.574 -2.560", "H -2.528 0.937 -0.280", "H 0.818 -1.048 4.227", "H -3.826 0.069 -0.270", "H 1.181 1.146 0.871"], "intermediate 5": ["N 2.189 2.394 -0.515", "Si 1.223 1.085 0.569", "N 1.425 -0.199 -0.849", "O 2.675 0.499 1.238", "N -0.416 1.697 -0.280", "F 0.969 2.266 1.741", "O -3.083 -1.165 -0.311", "P -2.035 -1.633 -1.312", "O -2.953 -2.140 -2.577", "O -1.146 -0.503 -1.834", "O -1.221 -2.839 -0.850", "O -2.311 0.253 1.726", "O 0.201 -0.093 1.489", "O 0.497 -2.587 1.083", "H 1.899 2.483 -1.496", "H 2.109 3.331 -0.105", "H 1.826 -1.067 -0.480", "H 2.055 0.096 -1.601", "H 2.850 0.814 2.135", "H -1.110 1.953 0.430", "H -0.854 0.956 -0.875", "H 0.353 -1.106 1.384", "H 3.190 2.171 -0.526", "H -2.416 -2.484 -3.308", "H 0.511 -0.450 -1.298", "H -2.653 -0.308 0.954", "H -2.674 -0.148 2.530", "H 0.200 -3.132 1.827", "H -0.806 0.055 1.634", "H -0.185 -2.724 0.345", "H -0.309 2.528 -0.869"], "saddle 5": ["N 2.158 2.420 -0.500", "Si 1.228 1.052 0.582", "N 1.465 -0.175 -0.893", "O 2.730 0.514 1.200", "N -0.422 1.678 -0.262", "F 0.985 2.237 1.765", "O -3.054 -1.162 -0.314", "P -2.010 -1.637 -1.308", "O -2.910 -2.222 -2.544", "O -1.131 -0.524 -1.870", "O -1.173 -2.825 -0.804", "O -2.323 0.313 1.744", "O 0.275 -0.148 1.446", "O 0.365 -2.535 1.111", "H 1.865 2.510 -1.480", "H 2.046 3.348 -0.078", "H 1.887 -1.042 -0.548", "H 2.084 0.154 -1.639", "H 2.881 0.767 2.120", "H -1.126 1.876 0.455", "H -0.837 0.954 -0.888", "H 0.354 -1.379 1.305", "H 3.165 2.231 -0.512", "H -2.366 -2.553 -3.278", "H 0.557 -0.437 -1.341", "H -2.642 -0.261 0.982", "H -2.708 -0.073 2.544", "H -0.010 -2.982 1.887", "H -0.686 0.047 1.634", "H -0.314 -2.684 0.292", "H -0.335 2.538 -0.810"], "intermediate 6": ["N -1.569 -0.729 1.944", "Si 0.283 -0.998 1.411", "N 2.170 -1.097 0.919", "O 0.263 -2.659 1.857", "N 0.274 0.880 0.917", "F 0.771 -0.489 2.967", "O -1.213 1.708 -1.509", "P -0.292 1.280 -2.624", "O -0.105 -0.302 -2.570", "O -0.989 1.499 -4.060", "O 1.036 1.975 -2.718", "O 2.725 1.320 -0.703", "O -0.183 -1.374 -0.217", "O -3.128 0.184 -0.362", "H -1.971 -1.614 2.264", "H -2.168 -0.393 1.165", "H 2.502 -0.338 0.302", "H 2.348 -1.976 0.426", "H 0.499 -2.820 2.780", "H 0.086 1.473 1.729", "H 1.174 1.201 0.525", "H -1.884 1.125 -4.122", "H -1.674 -0.068 2.719", "H -0.128 -0.694 -1.634", "H 2.776 -1.095 1.745", "H 3.304 2.071 -0.507", "H 2.157 1.606 -1.468", "H -2.461 0.749 -0.832", "H -0.308 -2.323 -0.358", "H -3.874 0.774 -0.180", "H -0.421 1.124 0.192"], "saddle 6": ["N -1.758 -0.613 1.549", "Si 0.086 -0.098 1.356", "N 2.001 0.007 1.377", "O -0.175 1.497 1.088", "N 0.567 -2.955 1.835", "F 0.195 -0.305 2.992", "O -1.116 2.093 -1.354", "P -0.195 1.720 -2.495", "O -0.079 0.128 -2.564", "O -0.880 2.066 -3.906", "O 1.155 2.368 -2.519", "O 3.093 1.164 -1.045", "O 0.144 -0.892 -0.133", "O -3.147 0.359 -0.815", "H -1.875 -1.626 1.654", "H -2.313 -0.327 0.718", "H 2.372 0.392 0.484", "H 2.442 -0.908 1.512", "H -0.541 1.766 0.203", "H 0.651 -3.782 1.238", "H 1.428 -2.916 2.387", "H -1.795 1.748 -3.993", "H -2.194 -0.182 2.370", "H 0.004 -0.298 -1.661", "H 2.345 0.608 2.132", "H 3.487 0.493 -1.622", "H 2.394 1.596 -1.600", "H -2.461 1.033 -1.053", "H 0.295 -1.846 -0.022", "H -3.944 0.872 -0.612", "H -0.185 -3.159 2.497"], "the products' complex": ["N -1.533 2.043 -1.744", "Si -0.173 0.641 -1.684", "N 1.203 -0.707 -1.826", "O 0.723 1.631 -0.738", "N -3.691 0.011 -0.289", "F -0.066 0.818 -3.315", "O 4.442 -0.643 1.732", "P 2.911 -0.333 1.351", "O 2.950 0.887 0.474", "O 2.248 -1.553 0.762", "O 2.289 -0.004 2.782", "O -0.348 0.088 2.795", "O -0.434 -1.990 1.077", "O -1.220 -0.481 -1.114", "H -2.348 1.793 -2.314", "H -1.151 2.906 -2.145", "H 0.875 -1.513 -2.367", "H 2.035 -0.355 -2.311", "H -3.736 0.710 0.456", "H -4.341 0.317 -1.018", "H -4.074 -0.855 0.099", "H 0.549 -1.928 0.995", "H 1.576 1.325 -0.317", "H -0.724 -0.140 3.659", "H -1.884 2.291 -0.813", "H -0.514 -0.703 2.214", "H 1.533 -1.073 -0.911", "H 4.562 -1.451 2.259", "H 1.282 0.050 2.806", "H -2.180 -0.246 -0.822", "H -0.759 -1.537 0.266"], "saddle 7": ["N -0.908 3.387 0.398", "Si -0.760 1.760 -0.034", "N 0.709 1.046 -0.642", "O -1.698 0.729 0.807", "N -1.701 1.800 -1.643", "F 0.594 1.775 1.952", "O 0.985 -1.608 -0.566", "P -0.252 -2.435 0.011", "O 0.422 -3.839 0.395", "O -0.759 -1.740 1.261", "O -1.263 -2.720 -1.054", "O -1.683 -0.739 -2.865", "O 3.109 -1.293 1.274", "O 1.013 -0.418 2.684", "H -0.413 3.769 1.198", "H -1.172 4.100 -0.278", "H 0.910 1.261 -1.621", "H 1.534 1.296 -0.095", "H -1.382 -0.196 0.987", "H -2.683 2.061 -1.497", "H -1.323 2.465 -2.329", "H 0.814 0.692 2.330", "H 0.830 -0.588 -0.605", "H 1.045 -3.791 1.140", "H -1.707 0.856 -2.105", "H -1.522 -1.471 -2.214", "H -0.947 -0.798 -3.493", "H 3.502 -2.124 1.581", "H 2.513 -1.546 0.536", "H 0.319 -0.976 2.214", "H 1.875 -0.718 2.273"], "intermediate 7": ["N -1.744 -3.005 -1.828", "Si -1.028 -1.959 -0.345", "N -0.336 -1.068 1.224", "O 0.316 -1.680 -1.240", "N -2.403 -0.917 -0.386", "F -1.034 -3.356 0.523", "O 0.264 1.670 0.728", "P 1.227 1.710 -0.443", "O 0.501 2.301 -1.730", "O 2.329 2.841 -0.245", "O 1.880 0.381 -0.744", "O 1.438 1.528 3.169", "O 3.698 2.500 1.987", "O -1.768 1.106 -2.321", "H -2.627 -0.336 0.420", "H -1.908 -2.436 -2.665", "H -0.167 -0.048 1.080", "H -0.963 -1.157 2.031", "H 0.931 -0.924 -1.012", "H -3.266 -1.221 -0.834", "H -1.085 -3.741 -2.105", "H 4.376 1.811 1.912", "H 2.968 2.094 2.523", "H -0.370 1.843 -1.949", "H -2.628 -3.475 -1.608", "H 0.961 1.550 2.298", "H 0.560 -1.472 1.515", "H -2.506 1.735 -2.307", "H 2.899 2.707 0.575", "H -1.995 0.426 -1.634", "H 1.478 0.590 3.409"], "saddle 8": ["N -2.636 0.384 0.589", "Si -1.042 -0.320 1.406", "N -0.802 -1.292 -0.159", "O -0.721 1.154 2.068", "N 0.605 -1.033 2.051", "F -1.914 -1.254 2.404", "O 1.977 0.685 -2.110", "P 2.027 0.939 -0.612", "O 3.101 2.142 -0.339", "O 2.589 -0.217 0.210", "O 0.670 1.407 -0.071", "O -1.532 2.423 -1.166", "O -0.487 -0.161 -2.727", "O 1.706 -2.609 -0.649", "H -3.211 0.848 1.300", "H -3.245 -0.297 0.121", "H -0.797 -0.736 -1.052", "H 0.073 -1.861 -0.222", "H -0.036 1.586 1.497", "H 0.771 -0.729 3.015", "H 0.648 -2.059 2.053", "H -0.639 2.121 -0.842", "H 1.417 -0.699 1.475", "H 2.164 -1.770 -0.371", "H -2.393 1.122 -0.108", "H -1.660 3.298 -0.771", "H -1.575 -1.964 -0.264", "H -0.395 -0.934 -3.302", "H 0.447 0.158 -2.570", "H 2.009 -3.283 -0.023", "H 2.883 2.952 -0.829"]}, "run_times": ["search by a learned potential (OrbMol-v2) plus a model of solvation (31 atoms): 631 s on 32 vCPUs (AMD EPYC).", "convergence of saddles, with the descents to their ends, by B3LYP-D4 in C-PCM water, in PySCF, 17 runs (31 atoms): 354 to 1,934 s each on 16 vCPUs (AMD EPYC, Intel Xeon).", "relaxation of the lowest candidates by B3LYP-D4 in C-PCM water, in PySCF, 11 runs (31 atoms): 115 to 1,127 s each on 16 vCPUs (AMD EPYC, Intel Xeon).", "vibrations by B3LYP-D4 in C-PCM water, in PySCF, 18 runs (31 atoms): 667 to 1,685 s each on 32 vCPUs (AMD EPYC, Intel Xeon).", "def2-TZVPD single points in PySCF, in four functionals in SMD water, and in ωB97M-V also in C-PCM and a vacuum, 24 runs (31 atoms): 611 to 2,028 s each on 8 vCPUs (AMD EPYC, Intel Xeon).", "search by a learned potential (OrbMol-v2) plus a model of solvation, 3 runs (12 to 19 atoms): 99 to 689 s each on 16 vCPUs (AMD EPYC, Intel Xeon).", "relaxation of the lowest candidates by B3LYP-D4 in C-PCM water, in PySCF, 4 runs (2 to 12 atoms): 12 to 146 s each on 4 vCPUs (AMD EPYC, Intel Xeon).", "vibrations by B3LYP-D4 in C-PCM water, in PySCF, 4 runs (2 to 12 atoms): 7 to 191 s each on 4 vCPUs (AMD EPYC).", "relaxation of the lowest candidates by B3LYP-D4 in C-PCM water, in PySCF, 2 runs (19 atoms): 194 to 320 s each on 8 vCPUs (AMD EPYC, Intel Xeon).", "vibrations by B3LYP-D4 in C-PCM water, in PySCF, 2 runs (19 atoms): 299 to 307 s each on 16 vCPUs (AMD EPYC, Intel Xeon).", "def2-TZVPD single points in PySCF, in four functionals in SMD water, and in ωB97M-V also in C-PCM and a vacuum, 6 runs (2 to 19 atoms): 11 to 429 s each on 4 vCPUs (AMD EPYC).", "search by a learned potential (OrbMol-v2) plus a model of solvation, 3 runs (2 to 10 atoms): 11 to 41 s each on 4 vCPUs (AMD EPYC)."]}